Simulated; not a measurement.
{"formula": "NbV2Si6", "space_group": "C222", "property": "Bader charges", "method": {"name": "r²SCAN, with Bader's analysis of the density", "program": "our DFT code", "known_error": "In our tests on over 100 crystals, our DFT code's and VASP's mean charges of an element differed by 0.01 e in the median, and by about 0.3 e at most, in perchlorates, where our DFT code's match a calculation with all the electrons."}, "notes": ["A Bader charge is not an oxidation state: in a salt it's usually smaller, and in an alloy it also counts how the atoms share the space.", "Our own script averages the atoms' charges, and gives any maximum of the density on a bond between two like atoms of a non-metal or metalloid to those atoms.", "Electrons between the atoms, as in an electride, count as an atom's unless the density has a maximum there."], "structure": {"cell": {"a": 4.655, "b": 7.988, "c": 6.412}, "sites": [["Nb", "2a", 0, 0, 0], ["V", "4k", 0.25, 0.25, 0.6679], ["Si", "4g", 0, 0.3382, 0], ["Si", "8l", 0.2377, 0.4164, 0.3397]], "relaxed_in": "r²SCAN", "starting_structure": "a calculated one from the Alexandria database"}, "values": {"mean_charges_e": {"Nb": 0.84, "V": 0.91, "Si": -0.44}, "mean_basin_volumes_Å3": {"Nb": 13.1, "V": 9.9, "Si": 14.4}}, "ground_state": {"method": "r²SCAN", "program": "our DFT code", "energy_above_hull_meV_per_atom": 28, "magnetic_order": "none"}, "run_times": {"this_property": ["Our DFT code, r²SCAN single point with Bader charges (9 atoms, 768 k-points): 35 s on 4 vCPUs (AMD EPYC)."]}}